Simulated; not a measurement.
{"formula": "HfTa2Mo", "space_group": "P4/mmm", "property": "optical response and colour of a metal", "method": {"name": "r²SCAN", "program": "dft", "known_error": "In our tests on 21 metals, its reflectance near 633 nm missed the measured one by 4 percentage points in the median, but by 19 to 28 in copper, TiN and AuAl₂, and in an earlier test by 38 in VN."}, "notes": ["The spectrum is that of independent particles, without local fields or spin–orbit coupling. The free electrons' damping isn't calculated, but taken as 0.1 eV. The transitions between bands are smeared by 0.1 eV, and their lifetimes, which would smooth peaks and dips, are left out.", "A reflectance is a flat surface's at normal incidence, and the colour is that of its mirror reflection in daylight. They and ε are means over polarisations. The film is free-standing and has that mean ε, and the sunlight is AM1.5G. The sphere is far smaller than the wavelength, and a value for a range is a mean over photon energy.", "The lowest plasmon is taken as the first energy at which ε₁ rises through zero with an ε₂ under 2, or under 5 if that zero is sharp. The strongest peak of energy loss can lie far higher. Over 8 eV ε₁ often grazes zero, so the plasmon can be many eV wide, and another zero could have counted. Its energy hasn't been tested against measurement."], "values": {"unscreened_plasma_energy_of_free_electrons_eV": 6.11, "least_unscreened_plasma_energy_over_polarisations_eV": 4.97, "polarisation_of_plasmon_and_onset": "across c", "lowest_plasmon_eV": 13.81, "interband_onset_eV": null, "reflectance_percent": {"450 nm": 53, "550 nm": 55, "633 nm": 56, "650 nm": 56}, "permittivity_at_633_nm": {"ε1": 1.8, "ε2": 24}, "interband_ε2": {"0.5 eV": 57, "0.75 eV": 44, "1 eV": 24, "1.25 eV": 16, "1.5 eV": 17, "2 eV": 23, "3 eV": 19, "5 eV": 15}, "colour_CIELAB": {"L*": 79, "a*": 1, "b*": 2, "C*": 2}, "sunlight_absorbed_by_an_opaque_piece_percent": 39, "daylight_through_a_10_nm_film_percent": 20, "width_of_hyperbolic_range_eV": 0.0, "absorption_of_a_small_sphere_in_water_um2_per_um3": {"400 to 700 nm": 12, "700 to 1350 nm": 5.6}, "mean_interband_ε2_from_800_to_2500_nm": 29}, "structure": {"cell": {"a": 3.251, "c": 6.946}, "sites": [["Hf", "1a", 0, 0, 0], ["Ta", "2h", 0.5, 0.5, 0.2795], ["Mo", "1b", 0, 0, 0.5]], "relaxed_in": "r²SCAN", "starting_structure": "a calculated one from the Alexandria database"}, "ground_state": {"method": "r²SCAN", "program": "dft", "energy_above_hull_meV_per_atom": 91, "magnetic_order": "none"}, "notes_on_the_results": {"notes": ["The free electrons' plasma energy is 6.11 eV (6.6 across c and 5.0 along c). The plasmon is given for light polarised across c, where the crystal conducts best. That polarisation's ε₁ first rises through zero at 1.70 eV, but with an ε₂ of 21 that is too damped to count as a plasmon. The lowest zero that is sharp, or has little loss, is the plasmon at 13.81 eV.", "Up to 8 eV, the mean ε₂ of the transitions between bands has a local peak of 24 at 1.9 eV. For light polarised across c, the ε₂ of the transitions between bands is already over 1 at 0.3 eV, the lowest energy that is looked at, so no onset is given. A clear window, in which it stays under 1 just above the plasmon, is looked for only where the plasmon lies under 5 eV.", "At 633 nm, by axis, ε is −0.11 + 22i across c and 5.6 + 27i along c.", "The absorption of a small sphere of it in water has no strong, clear peak between 0.5 and 5 eV, but rises to 36 μm² per μm³ by 5 eV. The sphere's plasmon needs ε₁ near −3.5 and a small ε₂.", "From 3.17 eV to 3.76 eV, ε₁ is negative for one polarisation and positive for another, and that is the widest of several such stretches. But to count as hyperbolic it has to be larger in size than ε₂ in both, and no such range is 0.05 eV wide. Within that stretch it comes nearest at 3.32 eV, where ε is −0.36 + 16i across c and 0.38 + 17i along c."]}, "run_times": {"this_property": ["r²SCAN single point with independent-particle optics (4 atoms, 784 k-points, 196-point k-mesh for the optics, 78 bands, k·p interpolation between the k-points): 42 s on 4 vCPUs (Intel Xeon)."]}}